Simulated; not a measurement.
{"formula": "CuAuGa2S4", "space_group": "I-4", "property": "Mössbauer parameters", "of": {"nucleus": "197Au"}, "method": {"name": "r²SCAN", "program": "dft", "known_error": "Those of linear gold(I) were 11 to 38% too small, and those of square-planar gold(III) up to 1.9 mm/s off, most of all where the measured one is near zero."}, "notes": ["Spin–orbit coupling is left out, which can move the gradients at and beside Au. In our tests it moved some heavy elements' by next to nothing, and Bi's in Bi₂Se₃ by over half.", "The line was fitted to shifts from −1.47 to +2.45 mm/s, so one outside that range may be further off.", "The remaining notes are on the crystal's structure and ground state.", "r²SCAN puts Cu's and Ag's filled d levels too high, so such a compound's gap is typically 0.6 to 1.1 eV too narrow, and can close."], "structure": {"cell": {"a": 5.471, "c": 10.604}, "sites": [["Cu", "2a", 0, 0, 0], ["Au", "2c", 0, 0.5, 0.25], ["Ga", "2b", 0, 0, 0.5], ["Ga", "2d", 0, 0.5, 0.75], ["S", "8g", 0.2348, 0.2662, 0.882]], "relaxed_in": "r²SCAN", "starting_structure": "a calculated one from the Open Quantum Materials Database"}, "values": {"sites": {"Au": {"isomer_shift_mm_per_s": null, "quadrupole_splitting_mm_per_s": 0.36, "Vzz_1e21_V_per_m2": 3.4, "asymmetry": 0, "Vzz_axis": "along c"}}}, "ground_state": {"method": "r²SCAN", "program": "dft", "energy_above_hull_meV_per_atom": 60, "magnetic_order": "none"}, "notes_on_the_results": {"notes": ["The parameters are for atoms at rest. Velocities are for the γ ray of 77.3 keV. The splitting has the sign of eQVzz, for the ground level's tabulated quadrupole moment Q of +547 mb (Stone, IAEA, INDC(NDS)-0833, 2021).", "At Au the isomer shift comes out as −2.71 mm/s.", "By Löwdin's projections in the DFT code, Au's d orbitals hold 9.79 electrons, and dxy + dx²−y² − (dxz + dyz)/2 − dz² is 0.00, with z along the axis of Vzz. These counts move charge from anions to cations, so they compare only between sites with like neighbours, and to about 0.03 electron. A positive imbalance makes Vzz more positive, but uneven p orbitals, which aren't counted, often outweigh it.", "The isomer shift is against a source in Pt, from the density at the nucleus by a straight line that is fitted to the measured shifts of 12 sites. It misses those by nearly a fifth of their range, so the shift isn't given as a value."]}, "run_times": {"this_property": ["r²SCAN single point with electric field gradients (8 atoms, 245 k-points): 29 s on 4 vCPUs (Intel Xeon).", "r²SCAN single point (8 atoms, 245 k-points): 17 s on 4 vCPUs (AMD EPYC).", "Together these used 3.1 vCPU-minutes."]}}